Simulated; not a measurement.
{"property": "capture of carriers at a defect's level", "host": "bixbyite In₂O₃", "formula": "In2O3", "space_group": "Ia-3", "defect": "Cd on a site of In", "symbol": "Cd_In", "level": "(+1/0)", "lies_on": "site 2 of In's 2 kinds (6 O at a mean 2.19 Å in the crystal)", "series": ["Capture at the levels of Cd_In in bixbyite In₂O₃", "Capture at the (+1/0) level of Cd_In in bixbyite In₂O₃, alone and with a neighbouring defect", "Capture at the (+1/0) level of defects on a site of In in bixbyite In₂O₃", "Capture at the (+1/0) level of Cd on a cation's site, in several hosts"], "method": "Every value is calculated by DFT, and not measured, in our plane-wave PAW DFT code. Each is under its method's name: the screened hybrid HSE06; DD-r²SCAN, which is r²SCAN with a share of 1/ε∞ = 0.232 of unscreened exact exchange; the middle-range hybrid HISS; or plain r²SCAN, whose gap is too narrow. The cell has 160 sites, on r²SCAN's lattice, with one mean-value k-point and smooth cutoffs centred on 510 eV (HSE06 and HISS) and 540 eV (DD-r²SCAN and r²SCAN). Each charge's start came from a search of many sites, shapes and spins in r²SCAN and HSE06. HSE06 relaxed those starts. To find two states that a downhill path joins, one charge's structure is then given the other charge and relaxed. Each method relaxed both states at those spins, and followed each along the line through the minima, with closed shells kept unpolarised. Lower electronic states were searched for at both minima's structures, and not at the other points. The points take a looser SCF tolerance than the default, which moved a test's energy by under 0.2 meV. Where the carrier leaves its orbital on the defect, the difference of the two curves is extended as a straight line. Levels have Kumagai and Oba's correction (Phys. Rev. B 89, 195205), and count from that method's own band edges. The ions beyond the cell are added, as a second vibration that a point charge displaces, to the relaxation energies, Huang–Rhys factors, light, barriers and cross-sections. Cross-sections follow Alkauskas, Yan and Van de Walle (Phys. Rev. B 90, 075202), on each method's anharmonic curves. All take HSE06's electron–phonon coupling with the bands within 26 meV of the edge, uncorrected for the cell's charge, and a point charge's Sommerfeld factor at HSE06's harmonic mean mass. That analysis is by our own code. There is no spin–orbit coupling, dispersion term, vibrational entropy or narrowing of the gap by vibrations.", "lab_check": {"result": "This kind missed most of the marks that were set before it was compared with measurements. Only its levels passed. The figures are HSE06's, mostly for Si, Ge and GaN, and no gate oxide or silicon nitride was checked.", "levels": "Passed in HSE06 and DD-r²SCAN, and missed in the other two. 55 of 57 were found, and missed by 0.13 eV on average (10% of the gap), and by up to 0.67. DD-r²SCAN's missed by 0.13, HISS's by 0.18 and r²SCAN's by 0.28. Differences within a host missed by 0.14 eV, which is 90% of their mean size, though those over 0.2 eV had the right sign in 93% of pairs. The only three in oxides (Ga₂O₃ and ZnO) were all about 0.4 eV too shallow (34 to 71% of their depth). HSE06's gaps of GaN and AlN are 8% too narrow, and the other hybrids' 5 to 16% too wide. Oxides' gaps may be further off.", "relaxation_energies": "Missed. 20 were too large by 0.17 eV on average (53% of the measured mean), as an offset and not a factor, and the other hybrids' were larger still. In GaN about 0.07 eV of that comes from how the measured ones are defined. Changes within a host were good to 28%, and those over 0.1 eV had the right sign in 96% of pairs. Ten phonon energies were 37% too low, largely as they leave out the ions beyond the cell.", "light": "Missed. All 16 energies were too low, by 0.45 eV on average (17%; DD-r²SCAN's missed by 12% and HISS's by 11%) and by up to 1.3 in ZnO, though changes over 0.2 eV within a host all had the right sign. Ten widths in GaN were within 11% on average, but their order was unreliable.", "cross_sections": "Missed badly. 30 of 44 got a value. The 16 that release under three times their relaxation energy were off by a median factor of 10, and by up to 10⁵. The other 14 were off by a median factor of about 6,000, and by up to 10¹⁰ or more, nearly all too low, as were all 7 at attractive centres.", "barriers": "Missed. The cross-sections' own had a value for only 11, which missed by 0.02 eV on average, or as much as their size. Of the 16 classical barriers on the curves, 8 were under 0.1 eV, and the rest were 0.12 to 2.3 eV. So a high barrier or a small cross-section here doesn't show that the real capture is slow."}, "known_error": "A random sample, of 69 levels of 25 defects, was repeated in HSE06 in a cell about twice as large, at one k-point. In gaps over 2 eV the levels moved by 0.3% of the gap on average, the relaxation energies by 1.5% of their mean and the barriers by 5% of theirs. In narrower gaps those were 1.3%, 7% and 27%, the last mostly in a few cases. Cross-sections typically moved under twofold, but at worst by over 10⁵ (in Ge). By the later, fuller set of those repeats, about one in nine distances between the minima, and one in seven Huang–Rhys factors, moved by 10% or more. Searching 26 crossings in all coordinates changed their barriers by about 20% of their mean, and lowered 5 by over 0.1 eV. In a small cell, VASP's HSE06 repeated 172 sums of the two relaxation energies to 0.3% of their mean in the wider gaps, and to 0.5% in the narrower. In one more it ended in another electronic state, and was 55% higher. A barrier that rests on an extended curve is rough. Searching 47 defects again, with three times the random moves, found a state that was over 0.1 eV lower at 5 of their 154 stable charges (3%), all in oxides.", "definitions": "Q is the mass-weighted distance along the straight line from the higher charge's minimum (x = 0) to the lower's (x = 1). A charge's relaxation energy is its energy at the other's structure above its own minimum. Its phonon energy is from the cell's curvature along Q about that minimum, and its Huang–Rhys factor counts the phonons in its relaxation. A barrier on the curves is the least classical energy at which the two states meet, with the carrier at its band's edge. Tunnelling or a crossing off the line can make a real activation energy far lower, and a repulsive centre's field adds to it. Marcus's is (released − λ)²/4λ, for the mean relaxation energy λ, where the two are within twofold. A capture is inverted if it releases more than the final charge's relaxation energy. Light's energies are vertical ones, between the level and that band's edge. They're given where they lie in the gap and both charges keep the carrier on the defect, and don't show that it glows. A width is at half height, for a Gaussian. It takes one vibration along the line for all those in the cell, and so is narrower than they would give wherever soft and stiff ones both take part. A cross-section is for direct capture by many phonons alone, into one final structure, and is the coefficient over √(3kT/m), with the density-of-states mass. It leaves out capture through excited or hydrogen-like states, other vibrations, Auger capture and light, so a real one can be far larger. The carrier is taken to be in its band, though many oxides trap holes by themselves. A host's atom between the sites, with an empty site beside it, has sometimes just swung aside by about 1 Å, with its bonds whole. A small v is a vacancy.", "notes_with_values_in_HSE06_unless_they_name_another_method": ["In this host HSE06 traps a hole with no defect, about 0.12 eV from its band's edge. So a defect binds one only by as much as its level is deeper than that.", "Some of these results are doubtful; see the notes after them."], "band_gap_eV": {"HSE06": 2.6, "DD-r²SCAN": 3.52, "HISS": 3.55, "r²SCAN": 1.67}, "level_above_valence_band_eV": {"HSE06": 0.42, "DD-r²SCAN": 1.03, "HISS": 1.09, "r²SCAN": 0.01}, "distance_between_the_minima_u½Å": {"HSE06": 2.69, "DD-r²SCAN": 3.71, "HISS": 4.25, "r²SCAN": 1.07}, "longest_move_of_an_atom_Å": {"HSE06": 0.11, "DD-r²SCAN": 0.19, "HISS": 0.23, "r²SCAN": 0.06}, "part_of_each_relaxation_energy_from_ions_beyond_the_cell_eV": 0.22, "states": [{"charge": 1, "net_spin_μB": 2, "structure_in_HSE06": "One Cd lies on a 6-fold site of In, with 6 O at 2.15 to 2.36 Å.", "relaxation_is_a_rough_one_from_an_extended_curve_in": "r²SCAN", "relaxation_energy_eV": {"HSE06": 0.54, "DD-r²SCAN": 0.83, "HISS": 1.17, "r²SCAN": 0.34}, "phonon_energy_meV": {"HSE06": 22, "DD-r²SCAN": 24, "HISS": 25, "r²SCAN": 28}, "Huang_Rhys_factor": {"HSE06": 18.0, "DD-r²SCAN": 29.0, "HISS": 41.0, "r²SCAN": 7.2}}, {"charge": 0, "net_spin_μB": 1, "structure_in_HSE06": "One Cd lies on a 6-fold site of In, with 6 O at 2.14 to 2.35 Å.", "relaxation_energy_eV": {"HSE06": 0.74, "DD-r²SCAN": 0.97, "HISS": 0.98, "r²SCAN": 0.38}, "phonon_energy_meV": {"HSE06": 26, "DD-r²SCAN": 26, "HISS": 27, "r²SCAN": 34}, "Huang_Rhys_factor": {"HSE06": 23.0, "DD-r²SCAN": 32.0, "HISS": 32.0, "r²SCAN": 7.9}}], "electron_capture": {"reaction": "Cd_In(+1) + e⁻ → Cd_In(0)", "centre": "attractive", "energy_released_eV": {"HSE06": 2.19, "DD-r²SCAN": 2.49, "HISS": 2.45, "r²SCAN": 1.66}, "barrier_rests_on_an_extended_curve_in": "HSE06, HISS and r²SCAN", "Marcus's_barrier_eV": {"HSE06": 0.93, "DD-r²SCAN": 0.71, "HISS": 0.44, "r²SCAN": 1.18}, "emitted_light_eV": {"HSE06": 1.45, "DD-r²SCAN": 1.52, "HISS": 1.47, "r²SCAN": 1.28}, "its_width_at_0_K_eV": {"HSE06": 0.4, "DD-r²SCAN": 0.4, "r²SCAN": 0.35}, "absorbed_light_that_frees_the_carrier_eV": {"DD-r²SCAN": 3.32}, "doubts_on_the_cross_section": "The coupling along the line is very weak, as it is where symmetry forbids it, so other vibrations, or a band just past the edge, may carry the capture. An attractive centre often captures much faster through its hydrogen-like states.", "direct_multiphonon_cross_section_at_300_K_cm²": {"HSE06": 7.2e-23, "DD-r²SCAN": 2.2e-23, "HISS": 1.6e-20, "r²SCAN": 3.4e-23}, "its_range_among_the_hybrids_in_decades": 2.9, "in_HSE06": {"coupling_eV_per_u½Å": 0.0031, "coupling_taken_at": "Cd_In(0)", "Sommerfeld_factor_at_300_K": 7.3, "coefficient_at_300_K_cm³_per_s": 1.8e-15, "cross_section_cm²": {"150 K": 4e-24, "450 K": 1e-21}, "its_activation_energy_near_300_K_eV": 0.15}}, "hole_capture": {"reaction": "Cd_In(0) + h⁺ → Cd_In(+1)", "centre": "neutral", "energy_released_eV": {"HSE06": 0.42, "DD-r²SCAN": 1.03, "HISS": 1.09, "r²SCAN": 0.01}, "barrier_rests_on_an_extended_curve_in": "HISS and r²SCAN", "barrier_on_the_curves_eV": {"HSE06": 0.01, "DD-r²SCAN": 0.03, "HISS": 0.01, "r²SCAN": 0.08}, "Marcus's_barrier_eV": {"HSE06": 0.02, "DD-r²SCAN": 0.0, "HISS": 0.0, "r²SCAN": 0.09}, "emitted_light_eV": {"DD-r²SCAN": 0.2}, "absorbed_light_that_frees_the_carrier_eV": {"HSE06": 1.16, "DD-r²SCAN": 2.0, "HISS": 2.08, "r²SCAN": 0.39}, "direct_multiphonon_cross_section_at_300_K_cm²": {"HSE06": 5.1e-16, "DD-r²SCAN": 6e-16, "HISS": 7.9e-16, "r²SCAN": 3.2e-18}, "its_range_among_the_hybrids_in_decades": 0.2, "in_HSE06": {"coupling_eV_per_u½Å": 0.0032, "coupling_taken_at": "Cd_In(+1)", "Sommerfeld_factor_at_300_K": 1.0, "coefficient_at_300_K_cm³_per_s": 2.7e-09, "cross_section_cm²": {"150 K": 8.1e-16, "450 K": 3.8e-16}, "its_activation_energy_near_300_K_eV": -0.02}}, "agreement_between_methods": {"the_level_lies": {"in the gap's lower half": "HSE06, DD-r²SCAN, HISS and r²SCAN"}, "the_lower_barrier_on_the_curves_is": {"the hole's": "HSE06, DD-r²SCAN, HISS and r²SCAN"}, "the_electron's_capture_is": {"inverted": "HSE06, DD-r²SCAN, HISS and r²SCAN"}, "the_hole's_capture_is": {"not inverted": "HSE06, HISS and r²SCAN", "inverted": "DD-r²SCAN"}, "range_of_λ_among_the_hybrids_as_percent_of_its_mean": 50}, "atoms_in_HSE06": {"orbital_that_takes_the_carrier": "By Löwdin's projections at x = 0.5 and one k-point, which can make like atoms differ, it has 23% on O6 (mostly p), 21% on O5 (mostly p), 14% on O3 (mostly p) and 13% on O4 (mostly p), and 4% on the half of the atoms that is furthest from the defect.", "bonds_and_near_distances_that_change_most_Å_from_+1_to_0": ["O6–Cd1 2.364 → 2.258", "O4–Cd1 2.246 → 2.350", "O3–Cd1 2.244 → 2.348", "In2–O6 2.293 → 2.191", "In1–O5 2.291 → 2.194", "O5–Cd1 2.345 → 2.254"], "columns": "atom | place at x = 0, in Å from the defect's middle | move to x = 1, in Å | moments at x = 0 and 1, in μB | Bader charges likewise", "nearest_atoms": ["Cd1 | 0.00 0.00 0.00 | 0.00 0.00 0.00 | 0.09 0.10 | 1.36 1.39", "O1 | -1.02 1.18 1.48 | 0.04 -0.04 0.04 | 0.10 0.24 | -1.25 -1.16", "O2 | 1.02 -1.18 1.49 | -0.04 0.04 0.04 | 0.09 0.24 | -1.25 -1.17", "O3 | 1.34 1.58 -0.87 | 0.07 0.08 -0.02 | 0.12 0.00 | -1.23 -1.30", "O4 | -1.35 -1.57 -0.87 | -0.07 -0.08 -0.02 | 0.11 -0.01 | -1.24 -1.30", "O5 | 1.51 -1.23 -1.31 | -0.08 0.03 0.06 | 0.60 0.15 | -0.94 -1.22", "O6 | -1.52 1.24 -1.32 | 0.08 -0.03 0.06 | 0.62 0.14 | -0.93 -1.23", "In1 | 2.23 -2.61 0.37 | -0.03 0.06 -0.07 | 0.00 0.00 | 1.98 1.97", "In2 | -2.23 2.61 0.37 | 0.03 -0.06 -0.07 | 0.00 0.00 | 1.98 1.97"]}, "curves_in_HSE06": {"columns": "x | Q in u½Å | the cell's energy in eV above its own minimum, of Cd_In(+1) | of Cd_In(0). Brackets mark a point that the curve leaves out, as one charge's electrons are changing their state there or before it, and a dash one that wasn't obtained.", "points": ["-2.15 | -5.78 | 2.610 | –", "-1.62 | -4.35 | 1.413 | –", "-1.10 | -2.97 | 0.623 | (2.252)", "-0.61 | -1.63 | 0.175 | 1.309", "0.00 | 0.00 | 0.000 | 0.518", "0.25 | 0.67 | 0.025 | 0.297", "0.50 | 1.35 | 0.092 | 0.135", "0.75 | 2.02 | 0.192 | 0.035", "1.00 | 2.69 | 0.321 | 0.000", "1.50 | 4.05 | (0.640) | 0.159", "1.97 | 5.29 | – | 0.620", "2.43 | 6.53 | – | 1.414", "2.90 | 7.80 | – | 2.613"]}, "host_crystal": {"primitive_cell_Å": ["5.0785 5.0785 5.0785", "5.0785 -5.0785 -5.0785", "-5.0785 5.0785 -5.0785"], "supercell_matrix": [[-1, 1, 0], [-1, -1, -2], [-1, -2, -1]], "nearest_image_Å": 14.4, "means_over_directions_in_r²SCAN": {"optical_permittivity": 4.31, "static_permittivity": 10.5, "mean_longitudinal_optical_phonon_meV": 70}, "masses_of_one_band_and_valley_in_HSE06": {"electron": {"density_of_states": 0.22, "harmonic_mean": 0.22}, "hole": {"density_of_states": 5.0, "harmonic_mean": 4.4}}}, "notes_on_the_results": {"notes_with_values_in_HSE06_unless_they_name_another_method": ["The search for starts, in HSE06 or r²SCAN, met a state well under its own lowest Cd_In(+1), at this charge or another, in which the host had rearranged further or another defect had formed. That state wasn't taken as a start.", "In DD-r²SCAN the carrier moves to other atoms on the way to the valence band, and the curves follow it. Its first orbital might give a lower barrier.", "In HISS the carrier changes its orbital on the defect between the minima. The curves keep to one orbital, so barriers beyond that change are less sure.", "With no defect, this host traps two holes in HSE06 as an O–O bond, and this level is little deeper than that, if at all. "]}, "run_times": ["HSE06 relaxation and search for lower electronic states in our DFT code, 3 runs (160 atoms): 26 to 52 s each on one H100.", "HSE06 in our DFT code: both charges' relaxations, the points of both curves, and the searches for lower electronic states (160 atoms): 273 s on one H100.", "HSE06 relaxation of the perfect supercell, and band edges in the primitive cell, in our DFT code (160 atoms): 18 s on one H200.", "HSE06 electron–phonon couplings with the band edges in our DFT code (160 atoms): 309 s on one H100.", "DD-r²SCAN in our DFT code: both charges' relaxations, the points of both curves, and the searches for lower electronic states (160 atoms): 453 s on one H100.", "DD-r²SCAN relaxation of the perfect supercell, and band edges in the primitive cell, in our DFT code (160 atoms): 17 s on one H100.", "HISS in our DFT code: both charges' relaxations, the points of both curves, and the searches for lower electronic states (160 atoms): 420 s on one H100.", "HISS relaxation of the perfect supercell, and band edges in the primitive cell, in our DFT code (160 atoms): 38 s on one H200.", "r²SCAN in our DFT code: both charges' relaxations, the points of both curves, and the searches for lower electronic states (160 atoms): 1,138 s on 32 vCPUs (AMD EPYC 9755).", "r²SCAN relaxation of the perfect supercell, and band edges in the primitive cell, in our DFT code (160 atoms): 28 s on 32 vCPUs (AMD EPYC)."]}